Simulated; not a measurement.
{"formula": "V3Rh2Pd3", "space_group": "Immm", "property": "Bader charges", "method": {"name": "r²SCAN, with Bader's analysis of the density", "program": "our DFT code", "known_error": "In our tests on over 100 crystals, our DFT code's and VASP's mean charges of an element differed by 0.01 e in the median, and by about 0.3 e at most, in perchlorates, where our DFT code's match a calculation with all the electrons."}, "notes": ["Sites are numbered by element in the order of the structure's list, and are given only where an element's atoms differ by 0.05 e or more.", "A Bader charge is not an oxidation state: in a salt it's usually smaller, and in an alloy it also counts how the atoms share the space.", "Our own script averages the atoms' charges, and gives any maximum of the density on a bond between two like atoms of a non-metal or metalloid to those atoms.", "Electrons between the atoms, as in an electride, count as an atom's unless the density has a maximum there.", "The remaining notes are on the crystal's structure and ground state.", "r²SCAN can give a metal moments that are too large, or that the real one lacks, and can choose the wrong order.", "r²SCAN's large moments on V made several metals' volumes over 5% too large in our tests."], "values": {"mean_charges_e": {"V": 1.12, "Rh": -0.53, "Pd": -0.77}, "charges_of_unlike_sites_e": {"V1": 1.03, "V2": 1.17, "Pd1": -0.89, "Pd2": -0.71}, "mean_basin_volumes_Å3": {"V": 10.4, "Rh": 15.5, "Pd": 17.1}}, "structure": {"cell": {"a": 3.816, "b": 3.891, "c": 15.29}, "sites": [["V", "2a", 0, 0, 0], ["V", "4j", 0.5, 0, 0.3616], ["Rh", "4i", 0, 0, 0.2514], ["Pd", "2c", 0.5, 0.5, 0], ["Pd", "4j", 0.5, 0, 0.1216]], "relaxed_in": "r²SCAN", "starting_structure": "a calculated one from the Alexandria database"}, "ground_state": {"method": "r²SCAN", "program": "our DFT code", "energy_above_hull_meV_per_atom": 81, "magnetic_order": "antiferromagnetic"}, "run_times": {"this_property": ["Our DFT code, r²SCAN single point with Bader charges (16 atoms, 400 k-points, spin-polarised): 2.0 min on 16 vCPUs (Intel Xeon)."]}}